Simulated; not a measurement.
{"formula": "CaMg2N2", "space_group": "P-3m1", "property": "effective masses", "method": {"name": "r²SCAN without spin–orbit coupling or phonons, as the bare bands' conductivity masses, averaged over each edge's carriers at 300 K", "program": "The DFT code and BoltzTraP2 26.3.1", "known_error": "In our tests against HSE06 with spin–orbit coupling, r²SCAN's mean masses were 8% off for the electrons of 12 semiconductors and 13% off for the holes of nine, which were mostly too light."}, "notes": ["A carrier's mass is the harmonic mean over directions.", "The distance to the next band is the least at one k-point, among the states within 0.1 eV of the edge.", "The remaining notes are on the crystal's structure and ground state.", "The gap in r²SCAN is typically 20 to 30% too narrow, by our tests."], "values": {"electron_mass_mₑ": 0.26, "electron_masses_by_direction_mₑ": {"in the ab plane": 0.29, "along c": 0.22}, "electron_density_of_states_mass_mₑ": 0.26, "effective_density_of_conduction_states_at_300_K_per_cm3": 3.3e+18, "conduction_bottom_at": "Γ", "distance_to_the_next_conduction_band_eV": 2.15, "hole_mass_mₑ": 1.2, "hole_masses_by_direction_mₑ": {"in the ab plane": 2.0, "along c": 0.68}, "hole_density_of_states_mass_mₑ": 1.7, "effective_density_of_valence_states_at_300_K_per_cm3": 5.6e+19, "valence_top_at": "Γ", "distance_to_the_next_valence_band_eV": 0.0}, "structure": {"cell": {"a": 3.53, "c": 6.055}, "sites": [["Ca", "1a", 0, 0, 0], ["Mg", "2d", "1/3", "2/3", 0.3598], ["N", "2d", "1/3", "2/3", 0.733]], "relaxed_in": "r²SCAN", "starting_structure": "a calculated one from the Materials Project"}, "ground_state": {"method": "r²SCAN", "program": "dft", "energy_above_hull_meV_per_atom": 0, "magnetic_order": "none"}, "run_times": {"this_property": ["r²SCAN single point with band energies, 5 runs (5 atoms, 196 k-points): from 3 s (bands at 101 k-points) to 9 s (bands at 320 k-points) on 4 vCPUs, summing to 28 s.", "BoltzTraP2, band interpolation and Boltzmann transport (5 atoms, 4 bands, 614 irreducible k-points): 13 s on 4 vCPUs (AMD EPYC).", "Together these used 2.7 vCPU-minutes."]}}